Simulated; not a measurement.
{"formula": "TiRu3O8", "space_group": "Immm", "property": "electron–phonon coupling and superconductivity", "method": {"name": "An attempt at harmonic phonons and their coupling to the electrons by linear response in r²SCAN, without spin–orbit coupling", "program": "dft", "known_error": "In our tests, several metals that have been made had an imaginary phonon in PBEsol, and of the 48 that didn't, three had one in r²SCAN."}, "notes": ["The run wasn't on the structure given, but on the one to which it relaxes again in r²SCAN without moments.", "The remaining notes are on the crystal's structure and ground state.", "Without a U, r²SCAN can turn an insulating oxide or halide with moments into a metal.", "r²SCAN can give a metal moments that are too large, or that the real one lacks, and can choose the wrong order."], "caution": "The crystal's structure or ground state is in some doubt; see the notes after the results.", "values": {"electron_phonon_coupling_lambda": null, "superconducting_temperature_K": null}, "structure": {"cell": {"a": 5.901, "b": 6.562, "c": 6.548}, "sites": [["Ti", "2a", 0, 0, 0], ["Ru", "2b", 0, 0.5, 0.5], ["Ru", "4f", 0.2579, 0.5, 0], ["O", "4g", 0, 0.3082, 0], ["O", "4h", 0, 0.2101, 0.5], ["O", "8m", 0.2402, 0, 0.2002]], "relaxed_in": "r²SCAN", "starting_structure": "an ordered model of a disordered alloy, made by putting other elements into a structure from the Materials Project or the Crystallography Open Database and relaxing it with the learned potential PET-OMat"}, "ground_state": {"method": "r²SCAN", "program": "dft", "energy_above_hull_meV_per_atom": 43, "magnetic_order": "antiferromagnetic", "kind_of_order_is_decided_in_this_method": false}, "notes_on_the_results": {"notes": ["No value is given. The ground state has moments, which a run in PBEsol didn't keep, and this calculation is of the crystal without them.", "In r²SCAN it has an imaginary harmonic phonon, of 8.5i meV at q = (0, 0, 1) in the reciprocal axes of the cell that is given. The crystal may distort, or be held by its atoms' own motion, or the functional may be wrong. In that phonon, Ti has 74% of the atoms' mean square displacement and Ru 19%. That displacement is 100% along b. Of the mean square motion between Ti and its nearest neighbours (O), 35% is along the bonds and the rest across them. The run stops at the first phonon past about 2.5i meV, so any that it hadn't reached may be more strongly imaginary.", "The remaining notes are on the crystal's structure and ground state.", "The magnetic order is undecided, since the lowest states are too close to rank with confidence.", "The ground state leaves out spin–orbit coupling, which is strong on Ru, and can change or remove the moments, and with them the order and any gap."]}, "run_times": {"this_property": ["r²SCAN single point, 2 runs (12 atoms): 6 s (72 k-points) and 15 s (9×9×9 k-mesh) on 4 vCPUs (AMD EPYC).", "r²SCAN relaxation (12 atoms, 288 k-points, 7 steps): 9 s on 16 vCPUs (AMD EPYC).", "r²SCAN DFPT electron–phonon coupling with its ground state, Boltzmann resistivity and Eliashberg equations, stopped early after an imaginary phonon (12 atoms, 432 k-points, 16-point q-mesh): 51 min on 60 vCPUs (AMD EPYC).", "Together these used 51 vCPU-hours."]}}